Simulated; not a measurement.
{"formula": "CaSn(SO4)2", "space_group": "P-3m1", "property": "band gap under pressure", "method": {"name": "r²SCAN, from cells of slightly less and more volume with the shape and atoms relaxed, at 0 K", "program": "dft", "known_error": "In our tests of r²SCAN on nine mostly stiff crystals without moments, the gap's dE/d ln V was on average 1.0 eV from the measured one and its dE/dP 7 meV per GPa, though a soft crystal's error per GPa can be many times that."}, "notes": ["The slopes leave out spin–orbit coupling, which can change them.", "The remaining notes are on the crystal's structure and ground state.", "The gap in r²SCAN is typically 20 to 30% too narrow, by our tests."], "caution": "Some of these results are doubtful; see the notes after them.", "values": {"gap_slope_with_pressure_meV_per_GPa": null, "gap_slope_with_log_volume_eV": null, "least_direct_gap_slope_with_log_volume_eV": null, "hydrostatic_bulk_modulus_GPa": 65.3}, "structure": {"cell": {"a": 5.252, "c": 7.446}, "sites": [["Ca", "1a", 0, 0, 0], ["Sn", "1b", 0, 0, 0.5], ["S", "2d", "1/3", "2/3", 0.1841], ["O", "2d", "1/3", "2/3", 0.9878], ["O", "6i", 0.1792, 0.8208, 0.2511]], "relaxed_in": "r²SCAN", "starting_structure": "a calculated one from the Alexandria database"}, "ground_state": {"method": "r²SCAN", "program": "dft", "energy_above_hull_meV_per_atom": 130, "band_gap_eV": 3.93, "band_gap_with_spin_orbit_eV": 3.88, "magnetic_order": "none"}, "notes_on_the_results": {"notes": ["With 2% less and more volume (steps of 0.02 in ln V), and the shape and atoms relaxed, the pressure changes by +1.37 and −1.24 GPa, which is a bulk modulus of 65.3 GPa. Each 1% of volume changes a by 0.34% and c by 0.33%.", "The r²SCAN gap changes by −23 meV when squeezed and by +14 meV when stretched. Those make no single slope. The squeezed side alone gives a dE/d ln V of 1.15 eV and the stretched side 0.72, and neither counts as a result.", "The least direct gap changes by −34 meV when squeezed and by +25 meV when stretched. Those make no single slope. The squeezed side alone gives a dE/d ln V of 1.70 eV and the stretched side 1.27, and neither counts as a result."]}, "run_times": {"this_property": ["r²SCAN relaxation in a fixed cell, 5 runs (12 atoms, 240 k-points): from 6 s (1 step) to 10 s (5 steps) on 16 vCPUs (AMD EPYC), summing to 41 s.", "r²SCAN single point with band energies, 3 runs (12 atoms, 75 k-points, bands at 26 k-points): 7 to 9 s each on 4 vCPUs, summing to 25 s.", "Together these used 13 vCPU-minutes."]}}